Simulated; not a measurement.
{"material": "amorphous Zr₀.₆La₀.₄O₁.₈ on GaN", "family": "amorphous insulators on GaN and silicon carbide", "design": {"channel": "GaN", "host": "Zr", "guest": "La", "share": 0.4, "nitrogen": 0}, "what": "one periodic stack of amorphous Zr₀.₆La₀.₄O₁.₈ and GaN(0001), with two interfaces", "formula": "Ga120La14Zr21H18N120O72", "method": "Quenched from the melt with the learned potential PET-MAD, and partly relaxed in r²SCAN with the channel's inner planes held. The barriers use this stack's line-up, HSE06 edges for the channel, and dielectric-dependent PBE0 edges for the vibrating glass. The channel is two mirrored halves, whose backs are capped with hydrogen and face each other across a gap.", "check_against_measurements": {"summary": "Barriers for holes were compared with 18 photoemission values from three groups, mostly of simple oxides on GaN. A change of insulator within one group's values was 0.63 eV off, against 1.03 eV for predicting no change, but among the metal oxides alone it was hardly better than predicting no change. Barriers for electrons failed the same check (1.6 eV off, no better than no change), and oxynitrides, the interface's own dipole and the other properties are unchecked.", "properties": {"barrier for holes": {"bar": "missed, with an error in a change of 0.63 eV, where 0.5 was allowed and predicting no change gives 1.03", "least_change_taken_as_resolved": "0.65 eV"}}, "failed": {"barrier for electrons": "an error in a change of 1.63 eV, against a bar of 0.50 and 1.60 for predicting no change"}}, "known_limit": "Against 12 measured cases on GaN and SiC, ten of this method's conduction edges were within about 0.8 eV, as often high as low. MgO's was about 3 eV too low, and that of an oxide of Al and Ti 1.5 eV too high. So a change in the barrier for electrons between insulators was no better than predicting none.", "caveats": ["By our own rule, a cell is partly crystallised if its cations' strongest Bragg peak is over half a perfect crystal's. Glassy ones have 0.15 to 0.4 of it, and some lie between.", "The hybrid's gaps of these glasses can miss those of real films by about 2 eV either way. Silica's is 9.9 eV against a measured 8.9 (Afanas'ev and Stesmans, 2000), and MgO's barriers on GaN are 2.3 eV for holes and 0.1 for electrons, against a measured 1.2 and 2.8 (Supardan and colleagues, 2019)."], "against_photoemission": "This very pair wasn't compared. In the check's ZrO₂ on GaN, the insulator's conduction edge over the channel's valence edge is 0.32 eV below one group's measured value, and the barrier for holes is 0.75 eV above one group's measured value. This design may miss by another amount.", "quench_ps": 13.8, "partly_crystallised": false, "strongest_bragg_peak_of_the_cations": 0.271, "barriers_ev": {"electrons": 1.681, "holes": 0.699}, "r2scan_gap_at_one_k_point_ev": 2.211, "largest_force_left_ev_angstrom": 0.12, "structure_from_learned_potential": {"lattice_angstrom": [[9.567, 5.524, 0.0], [-9.567, 5.524, 0.0], [0.0, 0.0, 45.355]], "sites_fractional": [["Ga", 0.0003, 0.4986, 0.6197], ["Ga", 0.1642, 0.8305, 0.6177], ["Ga", 0.9979, 0.996, 0.618], ["Ga", 0.1622, 0.3322, 0.6176], ["Ga", 0.3409, 0.6679, 0.6189], ["Ga", 0.3339, 0.1695, 0.6172], ["Ga", 0.5017, 0.5029, 0.62], ["Ga", 0.6682, 0.838, 0.6167], ["Ga", 0.4986, 0.9991, 0.6176], ["Ga", 0.6661, 0.3325, 0.6212], ["Ga", 0.8319, 0.6629, 0.6174], ["Ga", 0.8306, 0.1658, 0.6181], ["N", 0.1695, 0.6651, 0.6055], ["N", 0.3311, 0.0006, 0.6045], ["N", 0.1656, 0.1656, 0.6044], ["N", 0.3334, 0.4969, 0.6051], ["N", 0.5, 0.8355, 0.6033], ["N", 0.502, 0.3366, 0.6056], ["N", 0.6656, 0.667, 0.6045], ["N", 0.8363, 0.0032, 0.604], ["N", 0.6643, 0.1673, 0.6047], ["N", 0.8323, 0.4948, 0.6051], ["N", 0.9989, 0.8309, 0.6036], ["N", 0.9969, 0.3323, 0.604], ["Ga", 0.167, 0.666, 0.5619], ["Ga", 0.333, 1.0, 0.5612], ["Ga", 0.1664, 0.1664, 0.5613], ["Ga", 0.3338, 0.4996, 0.5616], ["Ga", 0.4997, 0.8336, 0.5608], ["Ga", 0.5012, 0.3344, 0.5619], ["Ga", 0.6663, 0.6663, 0.5614], ["Ga", 0.8341, 0.0009, 0.5611], ["Ga", 0.6665, 0.1673, 0.5616], ["Ga", 0.8332, 0.4985, 0.5618], ["Ga", 0.9999, 0.8331, 0.561], ["Ga", 0.9994, 0.3334, 0.5612], ["N", 0.0, 0.5, 0.5472], ["N", 0.1667, 0.8333, 0.5472], ["N", 0.0, 0.0, 0.5472], ["N", 0.1667, 0.3333, 0.5472], ["N", 0.3333, 0.6667, 0.5472], ["N", 0.3333, 0.1667, 0.5472], ["N", 0.5, 0.5, 0.5472], ["N", 0.6667, 0.8333, 0.5472], ["N", 0.5, 0.0, 0.5472], ["N", 0.6667, 0.3333, 0.5472], ["N", 0.8333, 0.6667, 0.5472], ["N", 0.8333, 0.1667, 0.5472], ["Ga", 0.0, 0.5, 0.5041], ["Ga", 0.1667, 0.8333, 0.5041], ["Ga", 0.0, 0.0, 0.5041], ["Ga", 0.1667, 0.3333, 0.5041], ["Ga", 0.3333, 0.6667, 0.5041], ["Ga", 0.3333, 0.1667, 0.5041], ["Ga", 0.5, 0.5, 0.5041], ["Ga", 0.6667, 0.8333, 0.5041], ["Ga", 0.5, 0.0, 0.5041], ["Ga", 0.6667, 0.3333, 0.5041], ["Ga", 0.8333, 0.6667, 0.5041], ["Ga", 0.8333, 0.1667, 0.5041], ["N", 0.1667, 0.6667, 0.49], ["N", 0.3333, 1.0, 0.49], ["N", 0.1667, 0.1667, 0.49], ["N", 0.3333, 0.5, 0.49], ["N", 0.5, 0.8333, 0.49], ["N", 0.5, 0.3333, 0.49], ["N", 0.6667, 0.6667, 0.49], ["N", 0.8333, 1.0, 0.49], ["N", 0.6667, 0.1667, 0.49], ["N", 0.8333, 0.5, 0.49], ["N", 0.0, 0.8333, 0.49], ["N", 1.0, 0.3333, 0.49], ["Ga", 0.1667, 0.6667, 0.4468], ["Ga", 0.3333, 1.0, 0.4468], ["Ga", 0.1667, 0.1667, 0.4468], ["Ga", 0.3333, 0.5, 0.4468], ["Ga", 0.5, 0.8333, 0.4468], ["Ga", 0.5, 0.3333, 0.4468], ["Ga", 0.6667, 0.6667, 0.4468], ["Ga", 0.8333, 1.0, 0.4468], ["Ga", 0.6667, 0.1667, 0.4468], ["Ga", 0.8333, 0.5, 0.4468], ["Ga", 0.0, 0.8333, 0.4468], ["Ga", 1.0, 0.3333, 0.4468], ["N", 0.0, 0.5, 0.4327], ["N", 0.1667, 0.8333, 0.4327], ["N", 0.0, 0.0, 0.4327], ["N", 0.1667, 0.3333, 0.4327], ["N", 0.3333, 0.6667, 0.4327], ["N", 0.3333, 0.1667, 0.4327], ["N", 0.5, 0.5, 0.4327], ["N", 0.6667, 0.8333, 0.4327], ["N", 0.5, 0.0, 0.4327], ["N", 0.6667, 0.3333, 0.4327], ["N", 0.8333, 0.6667, 0.4327], ["N", 0.8333, 0.1667, 0.4327], ["Ga", 0.0, 0.5, 0.3896], ["Ga", 0.1667, 0.8333, 0.3896], ["Ga", 0.0, 0.0, 0.3896], ["Ga", 0.1667, 0.3333, 0.3896], ["Ga", 0.3333, 0.6667, 0.3896], ["Ga", 0.3333, 0.1667, 0.3896], ["Ga", 0.5, 0.5, 0.3896], ["Ga", 0.6667, 0.8333, 0.3896], ["Ga", 0.5, 0.0, 0.3896], ["Ga", 0.6667, 0.3333, 0.3896], ["Ga", 0.8333, 0.6667, 0.3896], ["Ga", 0.8333, 0.1667, 0.3896], ["N", 0.1667, 0.6667, 0.3755], ["N", 0.3333, 1.0, 0.3755], ["N", 0.1667, 0.1667, 0.3755], ["N", 0.3333, 0.5, 0.3755], ["N", 0.5, 0.8333, 0.3755], ["N", 0.5, 0.3333, 0.3755], ["N", 0.6667, 0.6667, 0.3755], ["N", 0.8333, 1.0, 0.3755], ["N", 0.6667, 0.1667, 0.3755], ["N", 0.8333, 0.5, 0.3755], ["N", 0.0, 0.8333, 0.3755], ["N", 1.0, 0.3333, 0.3755], ["H", 0.3333, 1.0, 0.353], ["H", 0.1667, 0.1667, 0.353], ["H", 0.3333, 0.5, 0.353], ["H", 0.5, 0.8333, 0.353], ["H", 0.6667, 0.6667, 0.353], ["H", 0.6667, 0.1667, 0.353], ["H", 0.8333, 0.5, 0.353], ["H", 0.0, 0.8333, 0.353], ["H", 1.0, 0.3333, 0.353], ["Ga", 0.0023, 0.5048, 0.9998], ["Ga", 0.1667, 0.8325, 0.9998], ["Ga", 0.9982, 0.9986, 0.0103], ["Ga", 0.1636, 0.3298, 0.9998], ["Ga", 0.3331, 0.6691, 0.9983], ["Ga", 0.3346, 0.1649, 0.0022], ["Ga", 0.4974, 0.4934, 0.9997], ["Ga", 0.6639, 0.8289, 0.9994], ["Ga", 0.5005, 0.0006, 0.9984], ["Ga", 0.6738, 0.3347, 0.0006], ["Ga", 0.8304, 0.664, 0.0005], ["Ga", 0.8342, 0.1689, 0.9989], ["N", 0.1681, 0.6682, 0.0143], ["N", 0.3332, 0.9966, 0.0144], ["N", 0.1663, 0.1658, 0.0159], ["N", 0.3323, 0.4992, 0.0128], ["N", 0.5012, 0.8339, 0.0132], ["N", 0.5036, 0.332, 0.0144], ["N", 0.6638, 0.6638, 0.014], ["N", 0.8299, 0.9989, 0.0137], ["N", 0.6669, 0.1639, 0.014], ["N", 0.8359, 0.5029, 0.0149], ["N", 0.9986, 0.8308, 0.0147], ["N", 0.9993, 0.3347, 0.0137], ["Ga", 0.1672, 0.6664, 0.0571], ["Ga", 0.3339, 0.999, 0.0572], ["Ga", 0.1691, 0.1693, 0.059], ["Ga", 0.3336, 0.5008, 0.0565], ["Ga", 0.4995, 0.8334, 0.0566], ["Ga", 0.5014, 0.334, 0.0574], ["Ga", 0.666, 0.6661, 0.0571], ["Ga", 0.8298, 0.0, 0.0582], ["Ga", 0.6661, 0.1659, 0.057], ["Ga", 0.8338, 0.4999, 0.0576], ["Ga", 0.0002, 0.8303, 0.0585], ["Ga", 0.9998, 0.3338, 0.0569], ["N", 0.0, 0.5, 0.0714], ["N", 0.1667, 0.8333, 0.0714], ["N", 0.0, 0.0, 0.0714], ["N", 0.1667, 0.3333, 0.0714], ["N", 0.3333, 0.6667, 0.0714], ["N", 0.3333, 0.1667, 0.0714], ["N", 0.5, 0.5, 0.0714], ["N", 0.6667, 0.8333, 0.0714], ["N", 0.5, 0.0, 0.0714], ["N", 0.6667, 0.3333, 0.0714], ["N", 0.8333, 0.6667, 0.0714], ["N", 0.8333, 0.1667, 0.0714], ["Ga", 0.0, 0.5, 0.1145], ["Ga", 0.1667, 0.8333, 0.1145], ["Ga", 0.0, 0.0, 0.1145], ["Ga", 0.1667, 0.3333, 0.1145], ["Ga", 0.3333, 0.6667, 0.1145], ["Ga", 0.3333, 0.1667, 0.1145], ["Ga", 0.5, 0.5, 0.1145], ["Ga", 0.6667, 0.8333, 0.1145], ["Ga", 0.5, 0.0, 0.1145], ["Ga", 0.6667, 0.3333, 0.1145], ["Ga", 0.8333, 0.6667, 0.1145], ["Ga", 0.8333, 0.1667, 0.1145], ["N", 0.1667, 0.6667, 0.1286], ["N", 0.3333, 1.0, 0.1286], ["N", 0.1667, 0.1667, 0.1286], ["N", 0.3333, 0.5, 0.1286], ["N", 0.5, 0.8333, 0.1286], ["N", 0.5, 0.3333, 0.1286], ["N", 0.6667, 0.6667, 0.1286], ["N", 0.8333, 1.0, 0.1286], ["N", 0.6667, 0.1667, 0.1286], ["N", 0.8333, 0.5, 0.1286], ["N", 0.0, 0.8333, 0.1286], ["N", 1.0, 0.3333, 0.1286], ["Ga", 0.1667, 0.6667, 0.1718], ["Ga", 0.3333, 1.0, 0.1718], ["Ga", 0.1667, 0.1667, 0.1718], ["Ga", 0.3333, 0.5, 0.1718], ["Ga", 0.5, 0.8333, 0.1718], ["Ga", 0.5, 0.3333, 0.1718], ["Ga", 0.6667, 0.6667, 0.1718], ["Ga", 0.8333, 1.0, 0.1718], ["Ga", 0.6667, 0.1667, 0.1718], ["Ga", 0.8333, 0.5, 0.1718], ["Ga", 0.0, 0.8333, 0.1718], ["Ga", 1.0, 0.3333, 0.1718], ["N", 0.0, 0.5, 0.1859], ["N", 0.1667, 0.8333, 0.1859], ["N", 0.0, 0.0, 0.1859], ["N", 0.1667, 0.3333, 0.1859], ["N", 0.3333, 0.6667, 0.1859], ["N", 0.3333, 0.1667, 0.1859], ["N", 0.5, 0.5, 0.1859], ["N", 0.6667, 0.8333, 0.1859], ["N", 0.5, 0.0, 0.1859], ["N", 0.6667, 0.3333, 0.1859], ["N", 0.8333, 0.6667, 0.1859], ["N", 0.8333, 0.1667, 0.1859], ["Ga", 0.0, 0.5, 0.2291], ["Ga", 0.1667, 0.8333, 0.2291], ["Ga", 0.0, 0.0, 0.2291], ["Ga", 0.1667, 0.3333, 0.2291], ["Ga", 0.3333, 0.6667, 0.2291], ["Ga", 0.3333, 0.1667, 0.2291], ["Ga", 0.5, 0.5, 0.2291], ["Ga", 0.6667, 0.8333, 0.2291], ["Ga", 0.5, 0.0, 0.2291], ["Ga", 0.6667, 0.3333, 0.2291], ["Ga", 0.8333, 0.6667, 0.2291], ["Ga", 0.8333, 0.1667, 0.2291], ["N", 0.1667, 0.6667, 0.2432], ["N", 0.3333, 1.0, 0.2432], ["N", 0.1667, 0.1667, 0.2432], ["N", 0.3333, 0.5, 0.2432], ["N", 0.5, 0.8333, 0.2432], ["N", 0.5, 0.3333, 0.2432], ["N", 0.6667, 0.6667, 0.2432], ["N", 0.8333, 1.0, 0.2432], ["N", 0.6667, 0.1667, 0.2432], ["N", 0.8333, 0.5, 0.2432], ["N", 0.0, 0.8333, 0.2432], ["N", 1.0, 0.3333, 0.2432], ["H", 0.3333, 1.0, 0.2657], ["H", 0.1667, 0.1667, 0.2657], ["H", 0.3333, 0.5, 0.2657], ["H", 0.5, 0.8333, 0.2657], ["H", 0.6667, 0.6667, 0.2657], ["H", 0.6667, 0.1667, 0.2657], ["H", 0.8333, 0.5, 0.2657], ["H", 0.0, 0.8333, 0.2657], ["H", 1.0, 0.3333, 0.2657], ["O", 0.6236, 0.2036, 0.8104], ["O", 0.494, 0.0005, 0.9574], ["O", 0.2852, 0.0519, 0.8022], ["O", 0.7696, 0.6715, 0.9013], ["La", 0.2115, 0.6575, 0.6906], ["La", 0.5785, 0.5194, 0.861], ["O", 0.8281, 0.6725, 0.9597], ["La", 0.845, 0.9766, 0.7391], ["Zr", 0.9774, 0.6829, 0.9297], ["O", 0.4712, 0.0501, 0.8528], ["O", 0.0821, 0.2591, 0.821], ["Zr", 0.5682, 0.7077, 0.6832], ["O", 0.0413, 0.7031, 0.7854], ["O", 0.1569, 0.6906, 0.9068], ["O", 0.87, 0.4996, 0.9075], ["O", 0.5911, 0.4257, 0.7279], ["O", 0.4774, 0.6093, 0.8231], ["O", 0.4836, 0.1639, 0.7078], ["Zr", 0.6777, 0.8095, 0.8076], ["O", 0.0091, 0.9861, 0.6589], ["Zr", 0.2924, 0.4268, 0.8145], ["O", 0.5047, 0.4851, 0.9586], ["O", 0.4387, 0.6981, 0.716], ["Zr", 0.9519, 0.7964, 0.6855], ["O", 0.814, 0.1763, 0.6591], ["O", 0.1241, 0.4517, 0.7173], ["O", 0.7797, 0.7901, 0.7054], ["O", 0.0074, 0.2014, 0.766], ["O", 0.3531, 0.3304, 0.8428], ["Zr", 0.8691, 0.3462, 0.9339], ["O", 0.156, 0.9985, 0.7051], ["La", 0.5079, 0.2308, 0.9314], ["O", 0.0291, 0.7158, 0.7138], ["O", 0.8579, 0.9964, 0.8033], ["La", 0.1179, 0.0684, 0.9372], ["O", 0.5017, 0.0514, 0.7636], ["O", 0.019, 0.1793, 0.71], ["O", 0.733, 0.6586, 0.7982], ["O", 0.1535, 0.2996, 0.9603], ["O", 0.3329, 0.18, 0.66], ["Zr", 0.6544, 0.145, 0.6881], ["Zr", 0.1525, 0.1631, 0.6823], ["Zr", 0.8996, 0.8477, 0.8731], ["O", 0.1298, 0.3045, 0.6579], ["O", 0.7029, 0.204, 0.9056], ["Zr", 0.4352, 0.9879, 0.8075], ["O", 0.3207, 0.1601, 0.9627], ["O", 0.2124, 0.5338, 0.8403], ["O", 0.034, 0.376, 0.9052], ["O", 0.8429, 0.6561, 0.657], ["O", 0.9537, 0.7173, 0.8483], ["O", 0.4671, 0.8519, 0.9044], ["La", 0.1612, 0.8731, 0.7506], ["O", 0.333, 0.8799, 0.7142], ["O", 0.813, 0.2816, 0.7124], ["Zr", 0.3195, 0.8509, 0.9307], ["O", 0.6685, 0.8561, 0.6564], ["O", 0.4863, 0.0094, 0.6585], ["Zr", 0.4857, 0.8664, 0.7425], ["O", 0.1462, 0.8279, 0.9591], ["Zr", 0.5132, 0.3562, 0.6896], ["La", 0.4243, 0.7537, 0.858], ["O", 0.9683, 0.48, 0.8117], ["La", 0.264, 0.4781, 0.9292], ["Zr", 0.1766, 0.3379, 0.7442], ["La", 0.0098, 0.5265, 0.8672], ["Zr", 0.3218, 0.9992, 0.6821], ["O", 0.2722, 0.7934, 0.8298], ["O", 0.0272, 0.9663, 0.765], ["La", 0.8608, 0.2387, 0.8003], ["O", 0.3205, 0.7945, 0.7733], ["O", 0.2199, 0.4951, 0.7774], ["La", 0.0243, 0.2064, 0.8708], ["O", 0.5271, 0.2947, 0.881], ["O", 0.6422, 0.3167, 0.6624], ["O", 0.7048, 0.3359, 0.9608], ["O", 0.3805, 0.6703, 0.6584], ["O", 0.3224, 0.0197, 0.9117], ["O", 0.0542, 0.017, 0.8457], ["O", 0.8459, 0.2541, 0.8516], ["Zr", 0.1761, 0.6358, 0.7997], ["O", 0.7411, 0.4493, 0.8427], ["Zr", 0.8697, 0.6095, 0.8122], ["Zr", 0.0846, 0.09, 0.8], ["O", 0.3254, 0.6802, 0.9579], ["La", 0.6861, 0.9942, 0.9234], ["Zr", 0.6528, 0.2391, 0.8571], ["O", 0.2092, 0.2193, 0.9008], ["Zr", 0.6452, 0.6504, 0.9354], ["O", 0.4909, 0.5909, 0.9036], ["O", 0.6301, 0.8395, 0.7648], ["O", 0.0194, 0.4887, 0.6602], ["O", 0.3057, 0.3003, 0.7132], ["O", 0.5582, 0.8986, 0.8197], ["O", 0.8389, 0.1693, 0.958], ["La", 0.2945, 0.1025, 0.864], ["O", 0.5218, 0.5165, 0.6628], ["O", 0.2805, 0.286, 0.7789], ["O", 0.7129, 0.7887, 0.853], ["O", 0.9973, 0.519, 0.9592], ["La", 0.4851, 0.2533, 0.761], ["O", 0.6444, 0.9898, 0.7141], ["O", 0.1682, 0.8327, 0.659], ["Zr", 0.9746, 0.3234, 0.6865], ["O", 0.8878, 0.003, 0.8981], ["O", 0.6726, 0.8199, 0.958], ["O", 0.032, 0.8626, 0.9071]]}, "structure_after_r2scan": {"lattice_angstrom": [[9.567, 5.524, 0.0], [-9.567, 5.524, 0.0], [0.0, 0.0, 45.355]], "sites_fractional": [["Ga", 0.0029, 0.5003, 0.6194], ["Ga", 0.1661, 0.8318, 0.6177], ["Ga", 0.9992, 0.9967, 0.6181], ["Ga", 0.1636, 0.3324, 0.6175], ["Ga", 0.3422, 0.6684, 0.6189], ["Ga", 0.3349, 0.1707, 0.6174], ["Ga", 0.503, 0.5039, 0.6201], ["Ga", 0.6693, 0.839, 0.617], ["Ga", 0.5004, 0.0005, 0.6179], ["Ga", 0.6672, 0.3336, 0.6211], ["Ga", 0.8335, 0.6643, 0.6175], ["Ga", 0.8319, 0.1671, 0.6182], ["N", 0.1715, 0.6667, 0.6051], ["N", 0.333, 0.0022, 0.6045], ["N", 0.1665, 0.1659, 0.6042], ["N", 0.3346, 0.4974, 0.6049], ["N", 0.5016, 0.8369, 0.6033], ["N", 0.503, 0.3376, 0.6054], ["N", 0.6669, 0.6682, 0.6045], ["N", 0.8375, 0.0043, 0.604], ["N", 0.6658, 0.1684, 0.6046], ["N", 0.8341, 0.4963, 0.6051], ["N", 0.0005, 0.8317, 0.6036], ["N", 0.9984, 0.3331, 0.6039], ["Ga", 0.1673, 0.6663, 0.5619], ["Ga", 0.3333, 0.0002, 0.5614], ["Ga", 0.1665, 0.1665, 0.5613], ["Ga", 0.3339, 0.4997, 0.5618], ["Ga", 0.4999, 0.8339, 0.561], ["Ga", 0.5012, 0.3346, 0.562], ["Ga", 0.6664, 0.6666, 0.5615], ["Ga", 0.8342, 0.0011, 0.5612], ["Ga", 0.6666, 0.1674, 0.5617], ["Ga", 0.8333, 0.4986, 0.562], ["Ga", 0.0001, 0.8332, 0.5611], ["Ga", 0.9995, 0.3334, 0.5614], ["N", 0.0, 0.5, 0.5472], ["N", 0.1667, 0.8333, 0.5472], ["N", 0.0, 0.0, 0.5472], ["N", 0.1667, 0.3333, 0.5472], ["N", 0.3333, 0.6667, 0.5472], ["N", 0.3333, 0.1667, 0.5472], ["N", 0.5, 0.5, 0.5472], ["N", 0.6667, 0.8333, 0.5472], ["N", 0.5, 0.0, 0.5472], ["N", 0.6667, 0.3333, 0.5472], ["N", 0.8333, 0.6667, 0.5472], ["N", 0.8333, 0.1667, 0.5472], ["Ga", 0.0, 0.5, 0.5041], ["Ga", 0.1667, 0.8333, 0.5041], ["Ga", 0.0, 0.0, 0.5041], ["Ga", 0.1667, 0.3333, 0.5041], ["Ga", 0.3333, 0.6667, 0.5041], ["Ga", 0.3333, 0.1667, 0.5041], ["Ga", 0.5, 0.5, 0.5041], ["Ga", 0.6667, 0.8333, 0.5041], ["Ga", 0.5, 0.0, 0.5041], ["Ga", 0.6667, 0.3333, 0.5041], ["Ga", 0.8333, 0.6667, 0.5041], ["Ga", 0.8333, 0.1667, 0.5041], ["N", 0.1667, 0.6667, 0.49], ["N", 0.3333, 1.0, 0.49], ["N", 0.1667, 0.1667, 0.49], ["N", 0.3333, 0.5, 0.49], ["N", 0.5, 0.8333, 0.49], ["N", 0.5, 0.3333, 0.49], ["N", 0.6667, 0.6667, 0.49], ["N", 0.8333, 1.0, 0.49], ["N", 0.6667, 0.1667, 0.49], ["N", 0.8333, 0.5, 0.49], ["N", 0.0, 0.8333, 0.49], ["N", 1.0, 0.3333, 0.49], ["Ga", 0.1667, 0.6667, 0.4468], ["Ga", 0.3333, 1.0, 0.4468], ["Ga", 0.1667, 0.1667, 0.4468], ["Ga", 0.3333, 0.5, 0.4468], ["Ga", 0.5, 0.8333, 0.4468], ["Ga", 0.5, 0.3333, 0.4468], ["Ga", 0.6667, 0.6667, 0.4468], ["Ga", 0.8333, 1.0, 0.4468], ["Ga", 0.6667, 0.1667, 0.4468], ["Ga", 0.8333, 0.5, 0.4468], ["Ga", 0.0, 0.8333, 0.4468], ["Ga", 1.0, 0.3333, 0.4468], ["N", 0.0, 0.5, 0.4327], ["N", 0.1667, 0.8333, 0.4327], ["N", 0.0, 0.0, 0.4327], ["N", 0.1667, 0.3333, 0.4327], ["N", 0.3333, 0.6667, 0.4327], ["N", 0.3333, 0.1667, 0.4327], ["N", 0.5, 0.5, 0.4327], ["N", 0.6667, 0.8333, 0.4327], ["N", 0.5, 0.0, 0.4327], ["N", 0.6667, 0.3333, 0.4327], ["N", 0.8333, 0.6667, 0.4327], ["N", 0.8333, 0.1667, 0.4327], ["Ga", 0.0, 0.5, 0.3896], ["Ga", 0.1667, 0.8333, 0.3896], ["Ga", 0.0, 0.0, 0.3896], ["Ga", 0.1667, 0.3333, 0.3896], ["Ga", 0.3333, 0.6667, 0.3896], ["Ga", 0.3333, 0.1667, 0.3896], ["Ga", 0.5, 0.5, 0.3896], ["Ga", 0.6667, 0.8333, 0.3896], ["Ga", 0.5, 0.0, 0.3896], ["Ga", 0.6667, 0.3333, 0.3896], ["Ga", 0.8333, 0.6667, 0.3896], ["Ga", 0.8333, 0.1667, 0.3896], ["N", 0.1667, 0.6667, 0.3755], ["N", 0.3333, 1.0, 0.3755], ["N", 0.1667, 0.1667, 0.3755], ["N", 0.3333, 0.5, 0.3755], ["N", 0.5, 0.8333, 0.3755], ["N", 0.5, 0.3333, 0.3755], ["N", 0.6667, 0.6667, 0.3755], ["N", 0.8333, 1.0, 0.3755], ["N", 0.6667, 0.1667, 0.3755], ["N", 0.8333, 0.5, 0.3755], ["N", 0.0, 0.8333, 0.3755], ["N", 1.0, 0.3333, 0.3755], ["H", 0.3333, 1.0, 0.353], ["H", 0.1667, 0.1667, 0.353], ["H", 0.3333, 0.5, 0.353], ["H", 0.5, 0.8333, 0.353], ["H", 0.6667, 0.6667, 0.353], ["H", 0.6667, 0.1667, 0.353], ["H", 0.8333, 0.5, 0.353], ["H", 0.0, 0.8333, 0.353], ["H", 1.0, 0.3333, 0.353], ["Ga", 0.0012, 0.5044, 0.9995], ["Ga", 0.1658, 0.8319, 0.9994], ["Ga", 0.9977, 0.9986, 0.0101], ["Ga", 0.1628, 0.3293, 0.9995], ["Ga", 0.332, 0.6682, 0.9979], ["Ga", 0.3342, 0.1646, 0.0021], ["Ga", 0.4969, 0.4931, 0.9994], ["Ga", 0.6626, 0.8281, 0.9991], ["Ga", 0.4994, 0.9998, 0.9981], ["Ga", 0.6727, 0.3343, 0.0003], ["Ga", 0.8293, 0.6633, 0.0001], ["Ga", 0.8331, 0.1688, 0.9986], ["N", 0.1674, 0.6678, 0.0142], ["N", 0.3323, 0.9959, 0.0144], ["N", 0.166, 0.1656, 0.0159], ["N", 0.3318, 0.4988, 0.0128], ["N", 0.5002, 0.8332, 0.0132], ["N", 0.5033, 0.332, 0.0145], ["N", 0.6632, 0.6636, 0.014], ["N", 0.8292, 0.9985, 0.0136], ["N", 0.666, 0.1636, 0.014], ["N", 0.8351, 0.5025, 0.0149], ["N", 0.9977, 0.8305, 0.0146], ["N", 0.9985, 0.3345, 0.0137], ["Ga", 0.1671, 0.6664, 0.0568], ["Ga", 0.3338, 0.9988, 0.057], ["Ga", 0.169, 0.1693, 0.0588], ["Ga", 0.3335, 0.5008, 0.0562], ["Ga", 0.4992, 0.8333, 0.0563], ["Ga", 0.5016, 0.3341, 0.0572], ["Ga", 0.6658, 0.666, 0.0569], ["Ga", 0.8296, 0.0001, 0.0579], ["Ga", 0.6658, 0.1659, 0.0567], ["Ga", 0.8337, 0.4999, 0.0573], ["Ga", 0.0001, 0.8301, 0.0582], ["Ga", 0.9997, 0.334, 0.0566], ["N", 0.0, 0.5, 0.0714], ["N", 0.1667, 0.8333, 0.0714], ["N", 0.0, 0.0, 0.0714], ["N", 0.1667, 0.3333, 0.0714], ["N", 0.3333, 0.6667, 0.0714], ["N", 0.3333, 0.1667, 0.0714], ["N", 0.5, 0.5, 0.0714], ["N", 0.6667, 0.8333, 0.0714], ["N", 0.5, 0.0, 0.0714], ["N", 0.6667, 0.3333, 0.0714], ["N", 0.8333, 0.6667, 0.0714], ["N", 0.8333, 0.1667, 0.0714], ["Ga", 0.0, 0.5, 0.1145], ["Ga", 0.1667, 0.8333, 0.1145], ["Ga", 0.0, 0.0, 0.1145], ["Ga", 0.1667, 0.3333, 0.1145], ["Ga", 0.3333, 0.6667, 0.1145], ["Ga", 0.3333, 0.1667, 0.1145], ["Ga", 0.5, 0.5, 0.1145], ["Ga", 0.6667, 0.8333, 0.1145], ["Ga", 0.5, 0.0, 0.1145], ["Ga", 0.6667, 0.3333, 0.1145], ["Ga", 0.8333, 0.6667, 0.1145], ["Ga", 0.8333, 0.1667, 0.1145], ["N", 0.1667, 0.6667, 0.1286], ["N", 0.3333, 1.0, 0.1286], ["N", 0.1667, 0.1667, 0.1286], ["N", 0.3333, 0.5, 0.1286], ["N", 0.5, 0.8333, 0.1286], ["N", 0.5, 0.3333, 0.1286], ["N", 0.6667, 0.6667, 0.1286], ["N", 0.8333, 1.0, 0.1286], ["N", 0.6667, 0.1667, 0.1286], ["N", 0.8333, 0.5, 0.1286], ["N", 0.0, 0.8333, 0.1286], ["N", 1.0, 0.3333, 0.1286], ["Ga", 0.1667, 0.6667, 0.1718], ["Ga", 0.3333, 1.0, 0.1718], ["Ga", 0.1667, 0.1667, 0.1718], ["Ga", 0.3333, 0.5, 0.1718], ["Ga", 0.5, 0.8333, 0.1718], ["Ga", 0.5, 0.3333, 0.1718], ["Ga", 0.6667, 0.6667, 0.1718], ["Ga", 0.8333, 1.0, 0.1718], ["Ga", 0.6667, 0.1667, 0.1718], ["Ga", 0.8333, 0.5, 0.1718], ["Ga", 0.0, 0.8333, 0.1718], ["Ga", 1.0, 0.3333, 0.1718], ["N", 0.0, 0.5, 0.1859], ["N", 0.1667, 0.8333, 0.1859], ["N", 0.0, 0.0, 0.1859], ["N", 0.1667, 0.3333, 0.1859], ["N", 0.3333, 0.6667, 0.1859], ["N", 0.3333, 0.1667, 0.1859], ["N", 0.5, 0.5, 0.1859], ["N", 0.6667, 0.8333, 0.1859], ["N", 0.5, 0.0, 0.1859], ["N", 0.6667, 0.3333, 0.1859], ["N", 0.8333, 0.6667, 0.1859], ["N", 0.8333, 0.1667, 0.1859], ["Ga", 0.0, 0.5, 0.2291], ["Ga", 0.1667, 0.8333, 0.2291], ["Ga", 0.0, 0.0, 0.2291], ["Ga", 0.1667, 0.3333, 0.2291], ["Ga", 0.3333, 0.6667, 0.2291], ["Ga", 0.3333, 0.1667, 0.2291], ["Ga", 0.5, 0.5, 0.2291], ["Ga", 0.6667, 0.8333, 0.2291], ["Ga", 0.5, 0.0, 0.2291], ["Ga", 0.6667, 0.3333, 0.2291], ["Ga", 0.8333, 0.6667, 0.2291], ["Ga", 0.8333, 0.1667, 0.2291], ["N", 0.1667, 0.6667, 0.2432], ["N", 0.3333, 1.0, 0.2432], ["N", 0.1667, 0.1667, 0.2432], ["N", 0.3333, 0.5, 0.2432], ["N", 0.5, 0.8333, 0.2432], ["N", 0.5, 0.3333, 0.2432], ["N", 0.6667, 0.6667, 0.2432], ["N", 0.8333, 1.0, 0.2432], ["N", 0.6667, 0.1667, 0.2432], ["N", 0.8333, 0.5, 0.2432], ["N", 0.0, 0.8333, 0.2432], ["N", 1.0, 0.3333, 0.2432], ["H", 0.3333, 1.0, 0.2657], ["H", 0.1667, 0.1667, 0.2657], ["H", 0.3333, 0.5, 0.2657], ["H", 0.5, 0.8333, 0.2657], ["H", 0.6667, 0.6667, 0.2657], ["H", 0.6667, 0.1667, 0.2657], ["H", 0.8333, 0.5, 0.2657], ["H", 0.0, 0.8333, 0.2657], ["H", 1.0, 0.3333, 0.2657], ["O", 0.6241, 0.1978, 0.8103], ["O", 0.4909, 0.9981, 0.9574], ["O", 0.2791, 0.0492, 0.8039], ["O", 0.7674, 0.6693, 0.9015], ["La", 0.2175, 0.6606, 0.6908], ["La", 0.5807, 0.5187, 0.8604], ["O", 0.8249, 0.6711, 0.9596], ["La", 0.846, 0.978, 0.74], ["Zr", 0.9739, 0.681, 0.9294], ["O", 0.4699, 0.0492, 0.8528], ["O", 0.0834, 0.2557, 0.821], ["Zr", 0.5728, 0.7092, 0.683], ["O", 0.0417, 0.7012, 0.7854], ["O", 0.1539, 0.6902, 0.9069], ["O", 0.8674, 0.4976, 0.9075], ["O", 0.5894, 0.4289, 0.7275], ["O", 0.4769, 0.6085, 0.8225], ["O", 0.4862, 0.1672, 0.7073], ["Zr", 0.6755, 0.8077, 0.8077], ["O", 0.0115, 0.9863, 0.6585], ["Zr", 0.2924, 0.4261, 0.8147], ["O", 0.5024, 0.4839, 0.9586], ["O", 0.4467, 0.7065, 0.7155], ["Zr", 0.9545, 0.7973, 0.6858], ["O", 0.8168, 0.1801, 0.6588], ["O", 0.1305, 0.4532, 0.7165], ["O", 0.7828, 0.7929, 0.7051], ["O", 0.0043, 0.2029, 0.7658], ["O", 0.3571, 0.3293, 0.8418], ["Zr", 0.8674, 0.3451, 0.9337], ["O", 0.1572, 0.9972, 0.7046], ["La", 0.5065, 0.2282, 0.9308], ["O", 0.0326, 0.7151, 0.7133], ["O", 0.8586, 0.9925, 0.8028], ["La", 0.1206, 0.0674, 0.9363], ["O", 0.4874, 0.0495, 0.7638], ["O", 0.0184, 0.1801, 0.7097], ["O", 0.7308, 0.6558, 0.7997], ["O", 0.1511, 0.2971, 0.9604], ["O", 0.3334, 0.1814, 0.6597], ["Zr", 0.6588, 0.1524, 0.6883], ["Zr", 0.1523, 0.1617, 0.6828], ["Zr", 0.8967, 0.8462, 0.8731], ["O", 0.1328, 0.3033, 0.6576], ["O", 0.7019, 0.2025, 0.9057], ["Zr", 0.4323, 0.9857, 0.808], ["O", 0.3219, 0.1604, 0.9629], ["O", 0.2126, 0.5303, 0.8409], ["O", 0.0326, 0.3745, 0.9055], ["O", 0.8446, 0.6595, 0.6569], ["O", 0.949, 0.7133, 0.8487], ["O", 0.4651, 0.8507, 0.9046], ["La", 0.1628, 0.8711, 0.7507], ["O", 0.3366, 0.8829, 0.7139], ["O", 0.8189, 0.2948, 0.7107], ["Zr", 0.3167, 0.8484, 0.9305], ["O", 0.6719, 0.8599, 0.6565], ["O", 0.4908, 0.0138, 0.6585], ["Zr", 0.4885, 0.8713, 0.7427], ["O", 0.1434, 0.8274, 0.959], ["Zr", 0.513, 0.3579, 0.6894], ["La", 0.4248, 0.7514, 0.8581], ["O", 0.969, 0.4789, 0.8119], ["La", 0.2622, 0.4741, 0.9286], ["Zr", 0.1753, 0.3371, 0.7444], ["La", 0.0099, 0.5249, 0.8671], ["Zr", 0.3252, 0.0014, 0.682], ["O", 0.2711, 0.7909, 0.8299], ["O", 0.0357, 0.9737, 0.7642], ["La", 0.8613, 0.2345, 0.8011], ["O", 0.3215, 0.7914, 0.7732], ["O", 0.218, 0.4925, 0.7776], ["La", 0.023, 0.2044, 0.8709], ["O", 0.5282, 0.2953, 0.881], ["O", 0.6426, 0.3199, 0.6619], ["O", 0.7028, 0.3358, 0.9607], ["O", 0.3843, 0.6713, 0.658], ["O", 0.3175, 0.0171, 0.912], ["O", 0.0507, 0.0133, 0.8462], ["O", 0.846, 0.2534, 0.8524], ["Zr", 0.1765, 0.6342, 0.7997], ["O", 0.74, 0.4451, 0.842], ["Zr", 0.8704, 0.6079, 0.8122], ["Zr", 0.0864, 0.0869, 0.8006], ["O", 0.3232, 0.6776, 0.9577], ["La", 0.6845, 0.9929, 0.9233], ["Zr", 0.6526, 0.2385, 0.8569], ["O", 0.2109, 0.2232, 0.901], ["Zr", 0.6413, 0.6485, 0.9351], ["O", 0.4876, 0.588, 0.9033], ["O", 0.6316, 0.8421, 0.7649], ["O", 0.0281, 0.4932, 0.6596], ["O", 0.3057, 0.2991, 0.7134], ["O", 0.5559, 0.8965, 0.8195], ["O", 0.8361, 0.1681, 0.9581], ["La", 0.2945, 0.1033, 0.8636], ["O", 0.524, 0.5184, 0.6624], ["O", 0.2791, 0.2851, 0.7788], ["O", 0.7093, 0.7905, 0.8536], ["O", 0.9951, 0.5177, 0.9592], ["La", 0.478, 0.2544, 0.7608], ["O", 0.6504, 0.0035, 0.716], ["O", 0.1731, 0.8349, 0.6587], ["Zr", 0.9794, 0.3269, 0.686], ["O", 0.8855, 0.0015, 0.8986], ["O", 0.6682, 0.8179, 0.958], ["O", 0.0286, 0.86, 0.9069]]}, "definitions": "The barrier for holes is the channel's valence edge less the insulator's, and that for electrons is the insulator's conduction edge less the channel's. By our own rule, the glass's valence edge passes over one filled level for every 20 anions, which in oxides usually puts it 0.2 to 0.7 eV under the highest, and with nitrogen can put it further. Its conduction edge passes over up to as many empty levels that are spread over fewer than ten atoms.", "run_times": ["r²SCAN and HSE06 on the channel's crystal (4 atoms): 11 s on 16 vCPUs (Intel Xeon).", "melt, quench and vibrations of the glass with PET-MAD, 6 runs (98 atoms): 708 to 824 s each on 4 vCPUs (Intel Xeon).", "r²SCAN relaxation of the glass in the DFT code, 6 runs (98 atoms): 171 to 575 s each on 16 vCPUs (AMD EPYC, Intel Xeon).", "levels of the glass in the DFT code, once with HSE06 and twice with dielectric-dependent PBE0, 6 runs (98 atoms): 228 to 655 s each on 16 vCPUs (AMD EPYC, Intel Xeon).", "melt and quench of the insulator on the channel with PET-MAD, 10 runs (275 atoms): 872 to 2,039 s each on 16 vCPUs (AMD EPYC, Intel Xeon).", "r²SCAN relaxation of the stack in the DFT code, 10 runs (365 atoms): 329 to 587 s each on 16 vCPUs (AMD EPYC)."]}